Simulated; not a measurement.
{"formula": "CaTiO3", "space_group": "Pnma", "property": "core-level shift in X-ray photoemission", "of": {"line": "O 1s", "reference": "IrO₂, in space group 136"}, "method": {"name": "r²SCAN without spin–orbit coupling, with a core electron taken out of one atom in a supercell of 80 atoms, and the valence electrons relaxed (ΔSCF). Our own script subtracts the reference crystal's result", "program": "VASP 6.6.1, with our DFT code and pydefect 0.10.1 for a charged supercell's images", "known_error": "In our tests on 16 lines of oxides with a gap, 11 shifts were 0.4 to 1.5 eV above the measured ones, by 1.1 on average, and the others, which were Ti's and those of the narrow-gap Bi₂O₂Se, were up to 0.8 below them."}, "notes": ["The hole leaves the supercell charged. The screening part includes a correction of +0.38 eV for its periodic images, with the electrons' permittivity of 5.6 to 5.7 that our DFT code gives in r²SCAN.", "Counted from the valence band's top, as the known error's measurements of such crystals are too, a shift tells as much of that top as of the atom's charge. Counted from the Fermi level, as most spectra are, the line would lie higher by up to that top's real distance from the conduction band. The top is r²SCAN's, whose error differs between kinds of state, so a small shift between two crystals with unlike tops may be the functional's.", "The sites of O are numbered as the structure lists them, and a value without a site is the mean over its atoms.", "A positive shift is a higher binding energy than the reference's. The initial-state part is from the level's depth in the ground state, and the screening part is positive where the hole is screened less well than in the reference. Satellites, vibrations and surfaces are left out.", "The level's depth is from the crystal's own cell, and the screening part from two runs of the supercell with the same settings, with the hole and without. There the hole's atom is a species of its own, and the others may have softer PAW files.", "The reference was calculated at its measured structure.", "The remaining notes are on the crystal's structure and ground state.", "The gap in r²SCAN is typically 20 to 30% too narrow, by our tests."], "structure": {"cell": {"a": 5.451, "b": 7.624, "c": 5.362}, "sites": [["Ca", "4c", 0.0419, 0.25, 0.4912], ["Ti", "4a", 0, 0, 0], ["O", "4c", 0.481, 0.25, 0.5768], ["O", "8d", 0.21, 0.5403, 0.7094]], "relaxed_in": "r²SCAN", "starting_structure": "a measured one from the Crystallography Open Database"}, "values": {"binding_energy_from_the_valence_band_top_eV": 527.4, "binding_energy_shift_eV": -2.6, "initial_state_part_eV": -3.79, "screening_part_eV": 1.19, "binding_energy_from_the_valence_band_top_by_site_eV": {"O1": 527.4, "O2": 527.4}, "binding_energy_shift_by_site_eV": {"O1": -2.6, "O2": -2.6}, "initial_state_part_by_site_eV": {"O1": -3.8, "O2": -3.79}, "screening_part_by_site_eV": {"O1": 1.2, "O2": 1.19}, "counted_from": "the valence band's top", "reference_counted_from": "the Fermi level"}, "ground_state": {"method": "r²SCAN", "program": "our DFT code", "energy_above_hull_meV_per_atom": 0, "magnetic_order": "none"}, "run_times": {"this_property": ["Our DFT code, r²SCAN DFPT permittivity and Born charges with their ground state (20 atoms, 90 k-points, 360-point k-mesh for the field's response in a reduced basis): 94 s on 16 vCPUs (AMD EPYC).", "pydefect, image-charge correction: 2 s on 4 vCPUs (AMD EPYC).", "Its runs, timed or not, include those on its reference."]}}